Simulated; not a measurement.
{"subject": "a clean grain boundary", "material": "Ir (fcc)", "boundary": "Σ27 (115)[1-10] symmetric tilt boundary", "method": "Plane-wave PAW DFT in our DFT code, at 0 K, without vibrations or spin–orbit coupling. The cell is a periodic bicrystal of 64 atoms, with two equivalent boundaries about 12 Å apart. r²SCAN relaxed its atoms (to 0.01 eV/Å, from a shaken start in place of the program's test for saddles) and its third vector, with the other two held at r²SCAN's bulk lattice. The boundary's energy is the bicrystal's excess over the perfect crystal, on the same k-points in the plane. The work of separation is the energy to part one boundary into two faces in the same repeat, so it has no plastic work and no larger reconstruction. The faces are as the cut leaves them, and may keep part of the boundary. r²SCAN relaxed the faces on a coarser mesh, and their energy is on the bicrystal's. The values in PBEsol and RPBE are single points on r²SCAN's structures, scaled evenly to each method's own bulk volume. The bicrystal's mesh has 84 k-points, a Gaussian smearing of 0.15 eV is extrapolated to none, and the smooth cutoff's middle is 570 eV in r²SCAN, 450 eV in PBEsol and 450 eV in RPBE. The search for lower electronic states was on for these energies.", "search": "Potentials only proposed the structures. 4,967 trials, many with annealing, varied the grains' slide and the boundary's number of atoms, in repeats of up to 3 coincidence cells. Most ran on the learned potential NEP89, and the learned potential PET-MAD ranked the best. The first two searches, which were independent, ended on the same energy. r²SCAN relaxed 5 candidates, and this is the lowest that ended soundly, or the simplest within 0.003 J/m² plus 0.7% of it. The cut is the weakest that the potential found among 55 flat and wavy ones, with the two weakest compared in r²SCAN.", "lab_check": "This sort missed its lab check, of clean boundaries in metals. The median of three of our higher-energy boundaries stood for a polycrystal. The energies were measured hot, and ours are at 0 K. Works of separation are unchecked.", "our_tests": "These are of samples from all our crystals. Of 62 boundaries searched again, about three times as long and from other seeds, 4 fell by 3 to 5% in energy and no other by over 1%. In 30, grains 1.7 times as thick changed the energy by 1.3% on average (at most 6.5%), and the excess volume by 0.03 Å (10% of its mean). Relaxing 13 again, with no symmetry and the program's own tolerances and test for saddles, left 12 within 0.5%, while one grain of the other transformed. On six, VASP's r²SCAN was within 3% of our DFT code's in the work of separation, and in the energy within 4%, or 0.003 J/m² for a twin of 0.02.", "geometry": {"relation": "The upper grain is the lower one turned by 180° about the boundary's normal.", "disorientation_deg": 31.6, "lower_grain's_directions": {"x": "[1-10]", "y": "[55-2]"}, "r²SCAN_lattice_constants_A": [3.845, 3.845, 3.845], "in_series": ["symmetric tilt about [1-10], at 31.6° (the tilt angle, which is 0° on (001))"]}, "boundary_energy_J_m2": {"r²SCAN": 1.663, "PBEsol": 1.795, "RPBE": 1.51}, "work_of_separation_J_m2": {"r²SCAN": 4.7, "PBEsol": 4.94, "RPBE": 3.81}, "agreement": "The methods agree on the sign of the boundary's energy, and span 17% of r²SCAN's value. The methods agree on the sign of the work of separation, and span 24% of r²SCAN's value.", "r²SCAN_form": {"about": "A bond joins atoms within 3.28 Å. An atom is disturbed if its nearest shells, of twelve or more atoms, lie, as a root mean square, over a tenth of the shortest bond from their places in either grain. A hole's radius is the distance from its middle to the nearest nucleus. Counts are for one boundary.", "excess_volume_A3_per_A2": 0.34, "repeat_in_coincidence_cells": 2, "repeat's_area_A2": 38.4, "the_boundary's_plane_is": "a glide plane", "disturbed_atoms_per_nm2": 41.7, "net_bonds_missing_per_nm2": 26.0, "bonds_cut_in_separation_per_nm2": 41.7, "shortest_distances_A": {"bicrystal": {"Ir–Ir": 2.61}, "bulk": {"Ir–Ir": 2.72}}, "roomiest_hole's_radius_A": {"bicrystal": 2.08, "bulk": 1.92}}, "r²SCAN_sites": {"about": "The 8 most disturbed of the boundary's unlike sites, and then the bulk's.", "columns": ["element", "height_over_the_boundary_A", "in_each_repeat", "bonds", "shortest_bond_A", "mean_bond_A", "voronoi_volume_A3", "bader_charge_e"], "rows": [["Ir", 0.0, 2, 11, 2.61, 2.68, 14.1, -0.06], ["Ir", 0.48, 2, 9, 2.66, 2.79, 17.6, 0.01], ["Ir", 1.27, 2, 11, 2.61, 2.75, 15.4, -0.01], ["Ir", 1.33, 2, 11, 2.61, 2.69, 14.3, -0.03], ["Ir", 2.06, 2, 11, 2.61, 2.71, 14.7, 0.02], ["Ir", 2.07, 2, 11, 2.61, 2.7, 14.6, 0.0], ["Ir", 2.75, 2, 11, 2.61, 2.7, 14.7, 0.03], ["Ir", 2.75, 2, 11, 2.62, 2.7, 14.7, 0.01], ["Ir", "bulk", null, 12, 2.72, 2.72, 14.2, 0.0]]}, "r²SCAN_other_forms": [{"repeat_in_coincidence_cells": 3, "boundary_energy_J_m2": 1.71, "excess_volume_A3_per_A2": 0.35}, {"repeat_in_coincidence_cells": 1, "boundary_energy_J_m2": 1.735, "excess_volume_A3_per_A2": 0.34}], "r²SCAN_structure": {"about": "The relaxed bicrystal, in Cartesian Å. One boundary lies at z = 12.18, and the other at about 0.", "cell": [[5.438, 0.0, 0.0], [1.359, 7.064, 0.0], [0.0, 0.0, 24.362]], "atoms": ["Ir 5.44 6.01 0.00", "Ir 1.36 1.61 0.48", "Ir 4.08 4.01 1.27", "Ir 1.36 4.12 1.33", "Ir 4.08 6.87 2.06", "Ir 1.37 6.86 2.07", "Ir 2.71 2.32 2.75", "Ir 5.45 2.34 2.75", "Ir 5.43 4.98 3.47", "Ir 2.73 4.97 3.48", "Ir 4.08 0.53 4.27", "Ir 1.36 0.53 4.29", "Ir 4.07 3.14 4.97", "Ir 1.37 3.14 4.98", "Ir 1.35 5.74 5.70", "Ir 4.08 5.74 5.70", "Ir 5.43 1.33 6.48", "Ir 2.72 1.32 6.49", "Ir 2.71 3.92 7.20", "Ir 5.45 3.92 7.21", "Ir 2.72 6.53 7.89", "Ir 5.44 6.53 7.91", "Ir 1.35 2.10 8.70", "Ir 4.09 2.08 8.72", "Ir 4.07 4.73 9.43", "Ir 1.37 4.75 9.43", "Ir 2.71 0.20 10.11", "Ir 5.44 0.20 10.12", "Ir 2.72 2.94 10.85", "Ir 5.44 3.05 10.91", "Ir 2.72 5.46 11.70", "Ir 4.08 1.05 12.18", "Ir 1.36 1.05 12.18", "Ir 5.44 5.46 12.67", "Ir 2.72 3.05 13.46", "Ir 5.44 2.94 13.52", "Ir 2.72 0.20 14.24", "Ir 5.43 0.20 14.25", "Ir 4.08 4.75 14.93", "Ir 1.35 4.73 14.93", "Ir 1.37 2.08 15.65", "Ir 4.07 2.10 15.66", "Ir 2.72 6.53 16.45", "Ir 5.44 6.53 16.47", "Ir 2.73 3.92 17.15", "Ir 5.43 3.92 17.16", "Ir 5.44 1.32 17.88", "Ir 2.71 1.33 17.88", "Ir 1.36 5.74 18.66", "Ir 4.07 5.74 18.67", "Ir 4.09 3.14 19.39", "Ir 1.35 3.14 19.40", "Ir 4.08 0.53 20.07", "Ir 1.36 0.53 20.09", "Ir 5.45 4.97 20.88", "Ir 2.71 4.98 20.90", "Ir 2.73 2.34 21.61", "Ir 5.43 2.32 21.62", "Ir 4.09 6.86 22.30", "Ir 1.36 6.87 22.30", "Ir 4.08 4.12 23.03", "Ir 1.36 4.01 23.09", "Ir 4.08 1.61 23.88", "Ir 2.72 6.01 24.36"]}, "run_times": ["search for the boundary's low forms, on the learned potential NEP89 (in LAMMPS) and the learned potential PET-MAD, 2 runs: 669 to 759 s each on 16 vCPUs (AMD EPYC, Intel Xeon).", "r²SCAN relaxation of the bulk, in our DFT code (1 atoms): 14 s on 16 vCPUs (AMD EPYC).", "r²SCAN relaxation of one form of the boundary, with single points of it and of the perfect crystal, in our DFT code, 3 runs (36 to 96 atoms): 136 to 373 s each on 16 vCPUs (AMD EPYC).", "r²SCAN relaxation of one form of the boundary, with single points of it and of the perfect crystal, in our DFT code, 2 runs (32 atoms): 214 to 221 s each on 8 vCPUs (AMD EPYC).", "r²SCAN single points of the bicrystal and the perfect crystal, in our DFT code, 2 runs (32 to 64 atoms): 452 to 1,094 s each on 16 vCPUs (AMD EPYC).", "search for the weakest cut, on the learned potential PET-MAD (64 atoms): 62 s on 16 vCPUs (AMD EPYC).", "r²SCAN relaxation and single point of the cleaved cell, in our DFT code, 2 runs (64 atoms): 885 to 930 s each on 16 vCPUs (AMD EPYC).", "PBEsol relaxation of the bulk, in our DFT code (1 atoms): 16 s on 16 vCPUs (AMD EPYC).", "PBEsol single points of the bicrystal and the perfect crystal, in our DFT code (64 atoms): 153 s on 16 vCPUs (AMD EPYC).", "PBEsol single point of the cleaved cell, in our DFT code (64 atoms): 266 s on 16 vCPUs (AMD EPYC).", "RPBE relaxation of the bulk, in our DFT code (1 atoms): 12 s on 16 vCPUs (AMD EPYC).", "RPBE single points of the bicrystal and the perfect crystal, in our DFT code (64 atoms): 167 s on 16 vCPUs (AMD EPYC).", "RPBE single point of the cleaved cell, in our DFT code (64 atoms): 280 s on 16 vCPUs (AMD EPYC).", "r²SCAN single points of the bicrystal and the perfect crystal, in our DFT code, in which at least one calculation stopped for want of memory: 775 s on 16 vCPUs (AMD EPYC).", "r²SCAN single points of the bicrystal and the perfect crystal, in our DFT code (96 atoms): 656 s on 32 vCPUs (AMD EPYC)."]}